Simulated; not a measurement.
{"formula": "LuCoC2", "space_group": "Amm2", "property": "relaxed structure and ground state", "method": {"name": "RPBE", "program": "dft", "in_general": "The crystal is relaxed with density functional theory in a plane-wave PAW code, using RPBE, a GGA functional, with spin. DFT starts from a learned potential's guess (PET-MAD or PET-OMat) where that lies near the starting structure, and from the starting structure too where the guess goes far. A few collinear magnetic orders are tried wherever a moment survives, and the relaxation keeps the starting symmetry unless such an order lowers it. All this is at 0 K, for perfectly ordered crystals, without zero-point energy, spin–orbit coupling, a Hubbard U or long-range dispersion forces."}, "values": {"volume_Å3_per_atom": 11.76, "density_g_per_cm3": 9.11, "formation_energy_eV_per_atom": -0.272, "band_gap_eV": 0.0, "magnetic_order": "none"}, "structure": {"cell": {"a": 3.493, "b": 4.501, "c": 5.983}, "sites": [["Lu", "2a", 0, 0, 0], ["Co", "2b", 0.5, 0, 0.3816], ["C", "4e", 0.5, 0.1539, 0.693]], "relaxed_in": "RPBE", "starting_structure": "a calculated one from the Materials Project", "before_relaxation": {"space_group": "Amm2", "cell": {"a": 3.413, "b": 4.445, "c": 5.909}, "sites": [["Lu", "2a", 0, 0, 0], ["Co", "2b", 0.5, 0, 0.3832], ["C", "4e", 0.5, 0.1548, 0.6931]]}}, "notes_on_the_results": {"notes": ["Relaxed LuCoC₂: space group Amm2, 4 atoms in the primitive cell, 11.76 Å³ per atom, 9.11 g/cm³", "Neighbours: Lu has 8 C (4 at 2.61 and 4 at 2.63 Å) and 6 Co (2 at 2.87 and 4 at 2.94 Å). Co has 4 C (2 at 1.92 and 2 at 1.99 Å) and 6 Lu (2 at 2.87 and 4 at 2.94 Å). C has 1 C at 1.39 Å, 2 Co at 1.92 and 1.99 Å and 4 Lu (2 at 2.61 and 2 at 2.63 Å). The shortest Lu–Lu distance is 3.49 Å and Co–Co 3.49 Å.", "Formation energy: −0.272 eV per atom, from hcp Lu (space group P6_3/mmc), ferromagnetic hcp Co (space group P6_3/mmc) and graphite (space group P6_3/mmc).", "Magnetism: no moments. No lower state came from starting with parallel or opposed spins.", "Band gap (RPBE): none, so it is a metal. The density of states at the Fermi level, averaged over about 0.1 eV, is 0.43 per eV per atom."]}, "run_times": {"this_calculation": ["RPBE single point, 11 runs: from 5 s (4 atoms, 640 k-points, light settings) to 11 s (8 atoms, 320 k-points, spin-polarised, light settings) on 4 vCPUs (AMD EPYC), summing to 80 s.", "RPBE relaxation (4 atoms, 900 k-points, 6 steps): 10 s on 4 vCPUs (AMD EPYC).", "RPBE relaxation (4 atoms, 4,500 k-points, 5 steps): 22 s on 16 vCPUs (AMD EPYC).", "RPBE single point with band energies (4 atoms, 972 k-points, bands at 674 k-points): 14 s on 4 vCPUs (AMD EPYC).", "Together these used 13 vCPU-minutes."]}}